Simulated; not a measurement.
{"formula": "FeRh3", "space_group": "P6_3/mmc", "property": "magnetic moments under pressure", "method": {"name": "r²SCAN, from cells of slightly less and more volume with the shape and atoms relaxed, at 0 K", "program": "dft", "known_error": "In our tests of r²SCAN on three strongly magnetic metals, the net moment's fall with pressure was within 12% of the measured one in two of them, but three times too small in YFe₂, and in 29 crystals whose d ln m/d ln V was 1 or more, another meta-GGA found no magnetic order in half, and typically differed by a factor of two in the rest."}, "notes": ["The remaining notes are on the crystal's structure and ground state.", "r²SCAN puts the magnetic metals Cr, Fe and Co too low in energy beside many of their compounds, so one that has been made can seem unstable, most of all where that element is among its competing phases.", "r²SCAN can give a metal moments that are too large, or that the real one lacks, and can choose the wrong order."], "values": {"log_moment_slope_with_log_volume": 0.76, "hydrostatic_bulk_modulus_GPa": 242}, "structure": {"cell": {"a": 5.366, "c": 4.317}, "sites": [["Fe", "2c", "1/3", "2/3", 0.25], ["Rh", "6h", 0.832, 0.664, 0.25]], "relaxed_in": "r²SCAN", "starting_structure": "a calculated one from the Materials Project"}, "ground_state": {"method": "r²SCAN", "program": "dft", "energy_above_hull_meV_per_atom": 20, "magnetic_order": "antiferromagnetic"}, "notes_on_the_results": {"notes": ["With 2% less and more volume (steps of 0.02 in ln V), and the shape and atoms relaxed, in the same magnetic order, the pressure changes by +5.08 and −4.61 GPa, which is a bulk modulus of 242 GPa. Each 1% of volume changes a by 0.35% and c by 0.31%.", "The integral of the spin density's size, which is 1.09 μB per atom, changes by −1.50% when squeezed and by +1.54% when stretched, so d ln m/d ln V is 0.76."]}, "run_times": {"this_property": ["r²SCAN relaxation in a fixed cell, 6 runs (32 atoms, 216 k-points, spin-polarised): from 66 s (2 steps) to 4.0 min (3 steps) on 16 vCPUs, summing to 11 min."]}}